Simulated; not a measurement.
{"formula": "LiTcO4·3H2O", "space_group": "P6_3mc", "property": "band gap", "method": {"name": "HSE06, without phonons or spin–orbit coupling, but for the values that name the coupling", "program": "dft"}, "notes": ["HSE06's band edges were sought on its k-mesh, at points where the ground state's bands lie at or near their edges, and where its own levels pointed to a narrower gap. So a place that symmetry doesn't fix is usually taken from those bands, and is only rough.", "Coordinates of k are in the reciprocal axes of the conventional cell."], "structure": {"cell": {"a": 7.782, "c": 5.3}, "sites": [["Li", "2a", 0, 0, 0], ["Tc", "2b", "1/3", "2/3", 0.2021], ["O", "2b", "1/3", "2/3", 0.8808], ["O", "6c", 0.1216, 0.8784, 0.7498], ["O", "6c", 0.454, 0.546, 0.3062], ["H", "12d", 0.0667, 0.3314, 0.7543]], "relaxed_in": "r²SCAN+rVV10", "starting_structure": "a calculated one from the Materials Project"}, "values": {"band_gap_eV": 5.05, "gap_type": "indirect, but nearly direct", "valence_top_at": "Γ", "conduction_bottom_at": "near k = (0, 0, 0.38)", "least_direct_gap_eV": 5.08, "least_direct_gap_at": "Γ", "band_gap_with_spin_orbit_eV": 5.05}, "ground_state": {"method": "r²SCAN+rVV10", "program": "dft", "energy_above_hull_meV_per_atom": 0, "band_gap_eV": 3.92, "magnetic_order": "none"}, "notes_on_the_results": {"notes": ["Spin–orbit coupling doesn't change the gap in r²SCAN on this structure, and so is taken not to change HSE06's."], "on_the_method": {"known_error": "In our tests on 35 oxides of early transition metals to which it gave over 4 eV, HSE06's gap was always wider than the measured one, mostly an edge of absorption, by 1.0 eV on average."}}, "run_times": {"this_property": ["HSE06 single point with band energies (30 atoms, 36 k-points, bands at 4 k-points): 39 s on 16 vCPUs (AMD EPYC).", "r²SCAN single point, 2 runs (30 atoms): 9 s (45 k-points) and 19 s (175 k-points) on 4 vCPUs (AMD EPYC).", "r²SCAN single point with band energies, 2 runs (30 atoms, 45 k-points): 9 s (bands at 44 k-points) and 9 s (bands at 23 k-points) on 16 vCPUs (AMD EPYC).", "r²SCAN+SOC single point with band energies (30 atoms, 45 k-points, with a search for the band edges over many further k-points): 33 s on 16 vCPUs (AMD EPYC).", "Together these used 26 vCPU-minutes.", "Of these, the runs added for a study of the band edges with spin–orbit coupling (methods run: r²SCAN, r²SCAN+SOC) used 15 vCPU-minutes.", "A calculation may also rest on runs that weren't added for it."]}}